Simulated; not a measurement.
{"formula": "AgInSnSe4", "space_group": "I-4", "property": "spin–orbit splittings at the band edges", "method": {"name": "r²SCAN with spin–orbit coupling", "program": "dft", "known_error": "In our tests on 11 semiconductors with no atom heavier than tellurium, r²SCAN's split-off energies were typically 5% under the measured ones (in Carrier and Wei, arXiv:cond-mat/0403409), while its gaps are usually too narrow, and its spin splittings have had only one test against measurement (Sakano et al., arXiv:1205.3005)."}, "notes": ["The bands, and so the gap, were made self-consistent with spin–orbit coupling, with no atom moved.", "The remaining notes are on the crystal's structure and ground state.", "r²SCAN+rVV10 puts Cu's and Ag's filled d levels too high, so such a compound's gap is typically 0.6 to 1.1 eV too narrow, and can close."], "structure": {"cell": {"a": 5.866, "c": 11.311}, "sites": [["Ag", "2a", 0, 0, 0], ["In", "2c", 0, 0.5, 0.25], ["Sn", "2b", 0, 0, 0.5], ["Se", "8g", 0.218, 0.2672, 0.6374]], "relaxed_in": "r²SCAN+rVV10", "starting_structure": "a calculated one from the Materials Project"}, "values": {"r²SCAN_gap_without_the_coupling_eV": 1.1, "r²SCAN_gap_with_the_coupling_eV": 1.0, "valence_top_at": "Γ", "conduction_bottom_at": "Γ", "valence_split_off_energy_eV": 0.27, "valence_spin_splitting_meV": 0, "valence_spin_splitting_coefficient_α_eV_Å": "under 0.05", "conduction_spin_splitting_meV": 0, "conduction_spin_splitting_coefficient_α_eV_Å": 0.05}, "measured": ["Measured on AgInSnSe4 (tetragonal): band gap 0.94 eV."], "ground_state": {"method": "r²SCAN+rVV10", "program": "dft", "energy_above_hull_meV_per_atom": 6, "magnetic_order": "none"}, "notes_on_the_results": {"notes": ["Without the coupling, the valence edge at Γ has three levels within 107 meV. With it, the second pair of levels there lies 65 meV lower than the first, and the third 317 meV lower. That fits one threefold level which the crystal field has split, with a split-off energy of 268 meV, though the levels' orbitals weren't examined.", "Without the coupling, the conduction edge isn't a threefold level that lies clear of the other bands, so it gets no split-off energy.", "Spins at the valence edge: the band's two branches lie within 1 meV of each other. Near Γ they have no splitting that is linear in k, or one with a coefficient under 0.05 eV Å. The fit gives about 0.035, which is too small to be resolved here.", "Spins at the conduction edge: the band's two branches lie within 1 meV of each other. Near Γ they part by 2αk, with a linear coefficient α of 0.05 eV Å across [0 0 1] and next to nothing along it. The spins turn the opposite way to k as k goes round the point, in Dresselhaus's pattern. Their component along any one axis makes up at most 50% of their squared length, with each direction of k weighted by its splitting squared. Rashba's pattern makes up 0% of the spins' squared length, with the same weights."]}, "run_times": {"this_property": ["r²SCAN single point, 2 runs (7 atoms): 8 s (4×4×4 k-mesh) and 14 s (200 k-points) on 4 vCPUs (AMD EPYC).", "r²SCAN single point with band energies, 2 runs (7 atoms, 4×4×4 k-mesh): 8 s (bands at 3 k-points) and 15 s (bands at 62 k-points) on 4 vCPUs (AMD EPYC).", "r²SCAN+SOC single point with band energies (7 atoms, 4×4×4 k-mesh, with a search for the band edges over many further k-points): 18 s on 16 vCPUs (AMD EPYC).", "Together these used 7.8 vCPU-minutes."]}}